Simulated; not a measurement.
{"formula": "Ba4Mn3O10", "space_group": "Cmce", "property": "electronic permittivity and Born charges", "method": {"name": "HSE06 perturbation theory, with the ions held, on the structure from r²SCAN+U (U = 1.7 eV on Mn), in its magnetic order", "program": "dft", "known_error": "In our tests of HSE06 on 15 magnetic insulators, beside four in which it gave no value or didn't finish, the electronic permittivity was typically 6% from the measured one, and no crystal's mean error was much over 10%, except in two compounds of Eu, whose values were 20 and 51% too high."}, "notes": ["The indices and the reflectance, at normal incidence, hold well below the gap and above the vibrations, and the polarisability is by Clausius and Mossotti's relation. A single permittivity is a mean over directions, and the single index and the reflectance follow from the mean electronic permittivity. The principal indices are listed lowest first, and the birefringence is their spread.", "Tensors have x along a and y in the plane of a and b, and a Born tensor is that of the atom at its site's listed position, with a row for each direction of the field. An element's sites are numbered in the structure's order.", "The structure's stability wasn't tested in HSE06.", "The remaining notes are on the crystal's structure and ground state.", "In our tests on oxides, the gap in r²SCAN with a U missed measured ones by 0.5 eV on average, and was about as often too wide as too narrow.", "r²SCAN+U can choose the wrong magnetic order, or give one to a crystal that really has none."], "caution": "The crystal's structure or ground state is in some doubt; see the notes after the results.", "values": {"electronic_permittivity": 4.76, "refractive_index": 2.18, "principal_refractive_indices": [2.121, 2.177, 2.243], "birefringence": 0.122, "reflectance_below_the_gap": 0.138, "electronic_polarisability_Å3_per_formula_unit": 31.7, "electronic_permittivity_tensor": [[4.5, 0, 0], [0, 4.74, 0], [0, 0, 5.03]], "born_charges_e": [{"site": "Ba1", "mean": 2.97, "tensor": [[3.11, 0, 0], [0, 2.97, 0.12], [0, 0.32, 2.82]]}, {"site": "Ba2", "mean": 2.88, "tensor": [[2.88, 0, 0], [0, 3.24, 0.83], [0, 0.54, 2.53]]}, {"site": "Mn1", "mean": 3.49, "tensor": [[2.12, 0, 0], [0, 3.55, -1.07], [0, -2.15, 4.81]]}, {"site": "Mn2", "mean": 4.42, "tensor": [[4.42, 0, 0], [0, 3.77, -0.54], [0, -0.8, 5.06]]}, {"site": "O1", "mean": -2.78, "tensor": [[-3.65, 0, 1.87], [0, -1.24, 0], [2.14, 0, -3.46]]}, {"site": "O2", "mean": -2.43, "tensor": [[-1.5, 0, 0], [0, -2.64, -0.13], [0, 0.08, -3.14]]}, {"site": "O3", "mean": -2.32, "tensor": [[-1.72, 0, 0], [0, -3.73, 0.15], [0, 0, -1.5]]}, {"site": "O4", "mean": -2.24, "tensor": [[-2.3, -0.35, -0.3], [-0.49, -2.07, 0.27], [-0.18, 0.82, -2.36]]}]}, "structure": {"cell": {"a": 5.692, "b": 13.131, "c": 12.782}, "sites": [["Ba", "8f", 0, 0.0385, 0.3587], ["Ba", "8f", 0, 0.2442, 0.111], ["Mn", "4a", 0, 0, 0], ["Mn", "8f", 0, 0.1239, 0.8472], ["O", "8e", 0.25, 0.383, 0.25], ["O", "8f", 0, 0.0331, 0.1447], ["O", "8f", 0, 0.2384, 0.3535], ["O", "16g", 0.2193, 0.1027, 0.9619]], "relaxed_in": "r²SCAN+U (U = 1.7 eV on Mn)", "starting_structure": "a calculated one from the Materials Project"}, "ground_state": {"method": "r²SCAN+U", "program": "dft", "energy_above_hull_meV_per_atom": 0, "magnetic_order": "antiferromagnetic"}, "notes_on_the_results": {"notes": ["The remaining notes are on the crystal's structure and ground state.", "In rougher runs, whose k-points may differ, another magnetic order has nearly the lowest one's energy, and a gap in r²SCAN+U that is about 0.3 eV narrower."]}, "run_times": {"this_property": ["HSE06 single point (34 atoms, 12 k-points, spin-polarised): 72 s on 16 vCPUs (AMD EPYC).", "HSE06 DFPT permittivity and Born charges with their ground state (34 atoms, 12 k-points, spin-polarised): 31 min on 32 vCPUs (AMD EPYC).", "Together these used 17 vCPU-hours."]}}